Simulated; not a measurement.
{"formula": "Tl3Bi2NpS6", "space_group": "C2/m", "property": "relaxed structure and formation energy", "method": {"name": "r²SCAN+rVV10", "program": "dft", "known_error": "On compounds of Pa to Cm in our tests, with or without rVV10, it missed over 50 measured formation enthalpies by 0.07 to 0.08 eV per atom and 147 volumes by 2.2% on average."}, "notes": ["A learned potential took the relaxation's first steps, and DFT finished it. No distortion of lower symmetry was looked for, except any that an order of spins or orbitals brings, so the crystal may be unstable against one.", "The values with spin–orbit coupling rest on a further run, with no atom moved and the spins started along c. All the others leave it out. With Pa to Cm we haven't tested the coupling's effect on the formation energy against measurement, and it can differ much between functionals and between programs.", "The hull is built from a list of measured and predicted phases of these elements, in the same method. Most of those were relaxed by a learned potential and then loosely by DFT, which in a few left the potential's cell as it was.", "In our tests the cohesive energies of Th to Cm missed by up to 1 eV per atom.", "Without spin–orbit coupling, which lowers free atoms of Tl, Pb, Bi and Po, the cohesive energy is too high.", "A label such as Tl1 counts that element's sites, in the structure's order.", "Our list of phases has no other structure of this formula, so none was compared.", "A partly filled 5f shell has several states in r²SCAN, and a calculation can end in one that is up to 0.1 eV per atom above the lowest, with another gap and another ranking of the magnetic orders.", "The moments on neptunium are the spins alone, without the orbital moment, which opposes the spin and is usually as large or larger. The real moments on neptunium, and their order, may be quite different, or they may vanish.", "Neptunium has no stable isotope, so this crystal is radioactive.", "Its two gaps alone don't show whether spin–orbit coupling has inverted the bands.", "With spin–orbit coupling a gap in r²SCAN+rVV10 is usually too narrow, unless the bands are inverted, so it needn't be nearer the real one than the gap without.", "r²SCAN+rVV10 can choose the wrong magnetic order, or give one to a crystal that really has none."], "caution": "Some of these results are doubtful; see the notes after them.", "values": {"formation_energy_eV_per_atom": -0.829, "energy_above_hull_meV_per_atom": 10, "cohesive_energy_eV_per_atom": 3.79, "band_gap_eV": 0.43, "gap_is_direct": false, "least_direct_gap_eV": 0.47, "density_g_per_cm3": 7.49, "volume_Å3_per_atom": 26.97, "magnetic_order": "antiferromagnetic", "kind_of_order_is_decided_in_this_method": false, "net_moment_μB_per_formula_unit": 0.0, "formation_energy_with_spin_orbit_eV_per_atom": -0.721, "band_gap_with_spin_orbit_eV": 0.18, "dimensions_of_bonding": 3, "is_polar": false, "nearest_neighbours_Å": {"Bi–S": 2.82, "Np–S": 2.82, "Tl–S": 3.19}, "neighbours": {"Tl1": "6 S (4 at 3.19 and 2 at 3.20 Å) [TlS₆ octahedron, angles 79 to 101°]", "Tl2": "6 S (2 at 3.19, 2 at 3.20 and 2 at 3.21 Å) [TlS₆ octahedron, angles 80 to 101°]", "Bi": "6 S (2 at 2.82, 2 at 2.83 and 2 at 2.84 Å) [BiS₆ octahedron, angles 86 to 93°]", "Np": "6 S at 2.82 Å [NpS₆ octahedron, angles 87 to 93°]", "S1": "2 Bi at 2.82 Å, 1 Np at 2.82 Å and 3 Tl (1 at 3.20 and 2 at 3.21 Å)", "S2": "1 Np at 2.82 Å, 2 Bi at 2.83 and 2.84 Å and 3 Tl (2 at 3.19 and 1 at 3.20 Å)"}, "lowest_mixture_of_other_formulas": [{"formula": "Tl4Bi2S5", "space_group": "Pnma", "share_of_atoms": 0.509, "formation_energy_eV_per_atom": -0.49, "structure_is_from": "the Materials Project"}, {"formula": "TlBiS2", "space_group": "R-3m", "share_of_atoms": 0.259, "formation_energy_eV_per_atom": -0.502, "structure_is_from": "the Materials Project"}, {"formula": "Np3S5", "space_group": "Pnma", "share_of_atoms": 0.222, "formation_energy_eV_per_atom": -2.07, "structure_is_from": "the Materials Project"}, {"formula": "Bi", "share_of_atoms": 0.009}], "energy_above_that_mixture_meV_per_atom": 10}, "structure": {"cell": {"a": 7.147, "b": 12.285, "c": 7.735, "beta": 107.63}, "sites": [["Tl", "2a", 0, 0, 0], ["Tl", "4g", 0, 0.3332, 0], ["Bi", "4h", 0, 0.1666, 0.5], ["Np", "2d", 0, 0.5, 0.5], ["S", "4i", 0.2357, 0, 0.7074], ["S", "8j", 0.2368, 0.3345, 0.71]], "relaxed_in": "r²SCAN+rVV10", "before_relaxation": {"source": "a calculated one from the Alexandria database", "space_group": "C2/m", "cell": {"a": 7.141, "b": 12.367, "c": 7.89, "beta": 107.53}, "sites": [["Tl", "2a", 0, 0, 0], ["Tl", "4g", 0, 0.3324, 0], ["Bi", "4h", 0, 0.1666, 0.5], ["Np", "2d", 0, 0.5, 0.5], ["S", "4i", 0.2436, 0, 0.7054], ["S", "8j", 0.2303, 0.3375, 0.7039]]}}, "notes_on_the_results": {"notes": ["Through its 6 S, each Tl shares edges with 6 Tl, 4 Bi and 2 Np, and corners with 4 Bi and 2 Np. Through its 6 S, Bi shares edges with 6 Tl, 3 Bi and 3 Np, and corners with 6 Tl. Through its 6 S, Np shares edges with 6 Tl and 6 Bi, and corners with 6 Tl.", "The formation energy is relative to hcp Tl, rhombohedral Bi, α-Np and orthorhombic S₈.", "The magnetic order is undecided, since the lowest states are too close to rank with confidence.", "Its gap is called direct or indirect in the zone of the magnetic cell, which is twice as large as the crystal's primitive cell and folds its bands. r²SCAN puts the filled 5f levels of neptunium too high and the empty ones too low, so the real gap may be much wider than r²SCAN's."]}, "run_times": {"relaxation_and_ground_state": ["The learned potential PET-OMat, first guess at the structure, which DFT may not use (12 atoms): 6 s on 4 vCPUs (AMD EPYC).", "r²SCAN+rVV10 single point (12 atoms, 30 k-points, spin-polarised): 5.4 min on 4 vCPUs (Intel Xeon).", "r²SCAN+rVV10 single point, 9 runs (spin-polarised): from 20 s (24 atoms, 32 k-points, light settings) to 4.0 min (12 atoms, 192 k-points) on 16 vCPUs, summing to 11 min.", "r²SCAN+rVV10 relaxation, 7 runs (spin-polarised): from 4.1 min (24 atoms, 90 k-points, 2 steps) to 14 min (24 atoms, 32 k-points, 7 steps) on 16 vCPUs, summing to 48 min.", "r²SCAN+rVV10 single point with band energies, 3 runs (24 atoms, spin-polarised): from 4.8 min (90 k-points, bands at 30 k-points) to 7.8 min (24 k-points, bands at 11 k-points) on 16 vCPUs (Intel Xeon), summing to 19 min.", "r²SCAN+rVV10+SOC single point with band energies, 2 runs (24 atoms, 24 k-points): 20 min (bands at 11 k-points) and 1.7 h (with a search for the band edges over many further k-points) on 16 vCPUs (Intel Xeon).", "Together these used 53 vCPU-hours."]}}